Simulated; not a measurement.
{"material": "P4/mmm FePt(001) on Fd-3m LaMg₂(100)", "family": "joints between two conductors", "design": {"substrate": "LaMg2", "film": "FePt", "fit": 1}, "method": "One abrupt interface between two stoichiometric slabs in vacuum, at 0 K, with the film strained to the substrate. Indices are on the axes of each space group's standard setting. Each crystal was relaxed beforehand in r²SCAN+rVV10 in VASP. The learned potential PET-MAD ranked its faces and endings, and with D3 chose the arrangement, and but for magnetic metals and some other magnets set the film's thinning and inner displacements and each slab's far face, which DFT holds as they are. r²SCAN+rVV10 in our DFT code (PAW, 480 eV, dipole correction) relaxed up to 6 Å on each side of the interface, and the same atoms of each slab alone, for up to three pairs of endings. The values are those of the pair with the highest work of separation less the cost of its two cuts, which is the potential's less what the bare slabs gain in DFT.", "check_against_measurements": {"summary": "The works were compared with published values for 30 pairs. The 6 pairs of solid elements, whose values rest on estimated surface energies, were 0.27 J/m² off (root mean square), but the 24 of a metal on a carbide, nitride or boride, mostly measured as liquid drops and then raised by 28% (the median by which the solid metals' calculated surface energies exceed their liquids' measured surface tensions), were 1.3 J/m² too high on average, and their differences hardly beat predicting none (1.15 against 1.26 J/m²). The work functions of 41 faces, nearly all of elements, were 0.31 eV off, and 0.11 eV too low on average. Works between other compounds, and the distance, are unchecked. About a fifth of the library was added after this comparison: most of its magnets, ordered alloys and semimetals, every crystal of over 24 atoms, and those with Pr, Nd or a noble gas.", "properties": {"work of separation": {"bar": "missed, with an error in a change of 1.18 J/m², against a bar of 0.45 and 1.44 for predicting no change", "least_change_taken_as_resolved": "1.45 J/m²"}, "contact potential": {"bar": "missed, with an error in a change of 0.41 eV, against a bar of 0.30 and 0.82 for predicting no change", "least_change_taken_as_resolved": "0.45 eV"}}}, "warnings": ["Nothing tests how far the two crystals would react in time, or whether this interface could be grown. Other faces, endings or oxygen contents can give very different values."], "caution": "Some of these results are doubtful; see the notes after them.", "substrate": {"formula": "LaMg2", "space_group": "Fd-3m", "lattice_lengths_A": [8.759, 8.759, 8.759], "face": "(100)", "cells_in_the_ending": 1, "outer_planes_before_relaxing": "Mg, La at 1.1 Å, Mg₂ at 2.2 Å (the cut goes through a plane of Mg₂, and leaves it partly filled, with Mg)", "on_the_relaxed_bare_face": "each element's outermost atom lies at a depth of 0.0 Å for Mg and 1.0 Å for La", "bare_work_function_eV": 3.23}, "film": {"formula": "FePt", "space_group": "P4/mmm", "lattice_lengths_A": [2.727, 2.727, 3.709], "face": "(001)", "cells_in_the_ending": 1, "outer_planes_before_relaxing": "Pt, Fe at 1.9 Å", "on_the_relaxed_bare_face": "each element's outermost atom lies at a depth of 0.0 Å for Pt and 1.7 Å for Fe", "note": "The lattice lengths are the unstrained crystal's, and the bare levels the strained film's.", "bare_work_function_eV": 5.21}, "fit": "5 cells of FePt(001) on 1 of LaMg₂(100), with [2-10] along [011], in 38.4 Å² and 58 atoms; the film is strained by +1.6% and +1.6% in the plane and −1.7% along its normal", "values": {"work_of_separation_J_per_m2": 3.6, "shortest_distance_across_A": 2.58, "contact_potential_eV": 1.98}, "standard_errors": {"work_of_separation_J_per_m2": 0.41, "contact_potential_eV": 0.22, "shortest_distance_across_A": 0.06}, "definitions": {"work_of_separation_J_per_m2": "The energy to part the interface into two relaxed slabs, with the film still strained.", "shortest_distance_across_A": "The shortest distance between an atom of the substrate and one of the film.", "contact_potential_eV": "The film's work function less the substrate's, on the bare faces that join.", "standard_errors": "Rough allowances for tied endings, a field in a slab, charge in r²SCAN's bands or a semimetal's gap on the k-mesh. They aren't statistical, and leave out the method's own error."}, "search": ["the learned potential PET-MAD, with D3's dispersion, relaxed 48 placings of 6 pairs of endings, and has a work of separation of 3.58 J/m² for this one", "LaMg₂ ends, before relaxing and in one cell of its face, in Mg, La at 1.1 Å, Mg₂ at 2.2 Å (the cut goes through a plane of Mg₂, and leaves it partly filled, with Mg)", "FePt ends, before relaxing and in one cell of its face, in Pt, Fe at 1.9 Å", "the potential has no spin, and was given Cr in place of Fe", "in the search, ferromagnetic FePt kept its bulk's structure throughout"], "other_endings": ["in the same DFT with LaMg₂ ending in La, Mg₂ at 1.1 Å, La at 2.2 Å, which ranks 0.05 J/m² behind: contact potential +2.27 eV and work of separation 3.49 J/m², with a bare work function of 2.94 eV for LaMg₂ and Pt–Mg nearest across (its joined cell's furthest atom, of La, moved 0.69 Å)", "in the same DFT with LaMg₂ ending in La, Mg₂ at 1.1 Å, La at 2.2 Å and FePt ending in Fe, Pt at 1.9 Å, which ranks 0.85 J/m² behind: contact potential +1.53 eV and work of separation 2.78 J/m², with a bare work function of 2.94 eV for LaMg₂, a bare work function of 4.48 eV for FePt and Fe–La nearest across (its joined cell's furthest atom, of Fe, moved 0.68 Å)", "another pair of endings ties with the first, in this ranking or in the potential's alone, so its values could have come first"], "bonding": "shortest distance across 2.58 Å (Pt–Mg, the film's atom first); contacts within 1.17 times their covalent radii and 0.7 Å of both atoms' shortest: Pt–Mg 31.3 per nm² at 2.58–3.05 Å, Pt–La 10.4 per nm² at 2.80–3.29 Å", "structure": {"cell_A": [[6.193, 0.0, 0.0], [0.0, 6.193, 0.0], [0.0, 0.0, 40.32]], "symbols": "Mg La Mg Mg La Mg Mg La Mg Mg La Mg Mg La Mg Mg La Mg Fe Pt Fe Pt Fe Pt Fe Pt Fe Pt Fe Pt Fe Pt Fe Pt Fe Pt Fe Pt Fe Pt Fe Pt Fe Pt Fe Pt Fe Pt Fe Pt Fe Pt Fe Pt Fe Pt Fe Pt", "substrate_atoms": 18, "positions_from_the_learned_potential_A": [[4.96, 6.19, 7.09], [0.02, 3.09, 8.1], [3.11, 1.54, 9.01], [3.11, 4.65, 9.01], [6.16, 0.0, 10.07], [1.56, 3.1, 11.21], [4.64, 3.1, 11.21], [3.09, 6.19, 12.33], [0.0, 4.65, 13.36], [0.0, 1.55, 13.36], [3.05, 3.07, 14.78], [4.56, 0.07, 15.32], [1.47, 6.11, 15.85], [5.77, 3.03, 16.24], [0.41, 0.83, 18.6], [1.38, 4.24, 18.6], [4.25, 5.06, 18.12], [3.13, 1.9, 18.37], [2.86, 1.85, 33.23], [2.24, 6.19, 31.41], [2.86, 1.85, 29.59], [2.24, 6.19, 27.76], [2.86, 1.85, 25.94], [2.24, 6.19, 24.12], [2.86, 1.85, 22.29], [2.24, 6.19, 20.47], [4.1, 5.57, 33.23], [3.48, 3.71, 31.41], [4.1, 5.57, 29.59], [3.48, 3.71, 27.76], [4.1, 5.57, 25.94], [3.48, 3.71, 24.12], [4.1, 5.57, 22.29], [3.48, 3.71, 20.47], [0.38, 0.61, 33.23], [5.95, 4.95, 31.41], [0.38, 0.61, 29.59], [5.95, 4.95, 27.76], [0.38, 0.61, 25.94], [5.95, 4.95, 24.12], [0.38, 0.61, 22.29], [5.95, 4.95, 20.47], [1.62, 4.33, 33.23], [1.0, 2.47, 31.41], [1.62, 4.33, 29.59], [1.0, 2.47, 27.76], [1.62, 4.33, 25.94], [1.0, 2.47, 24.12], [1.62, 4.33, 22.29], [1.0, 2.47, 20.47], [5.33, 3.09, 33.23], [4.71, 1.23, 31.41], [5.33, 3.09, 29.59], [4.71, 1.23, 27.76], [5.33, 3.09, 25.94], [4.71, 1.23, 24.12], [5.33, 3.09, 22.29], [4.71, 1.23, 20.47]], "relaxed_positions_A": [[4.96, 6.19, 7.09], [0.02, 3.09, 8.1], [3.11, 1.54, 9.01], [3.11, 4.65, 9.01], [6.16, 0.0, 10.07], [1.56, 3.1, 11.21], [4.64, 3.1, 11.21], [3.09, 6.19, 12.33], [0.0, 4.65, 13.36], [0.0, 1.55, 13.36], [3.04, 3.05, 14.81], [4.57, 0.05, 15.37], [1.46, 6.12, 15.87], [5.81, 3.05, 16.28], [0.4, 0.86, 18.67], [1.35, 4.25, 18.71], [4.25, 5.07, 18.26], [3.1, 1.91, 18.45], [2.85, 1.86, 33.24], [2.24, 6.2, 31.42], [2.85, 1.86, 29.59], [2.24, 6.2, 27.77], [2.85, 1.86, 25.95], [2.23, 6.2, 24.15], [2.85, 1.8, 22.31], [2.26, 6.2, 20.4], [4.09, 5.58, 33.24], [3.47, 3.72, 31.42], [4.09, 5.58, 29.59], [3.47, 3.72, 27.77], [4.09, 5.58, 25.95], [3.48, 3.71, 24.11], [4.05, 5.62, 22.3], [3.46, 3.69, 20.57], [0.38, 0.62, 33.24], [5.95, 4.96, 31.42], [0.38, 0.62, 29.59], [5.95, 4.96, 27.77], [0.38, 0.62, 25.95], [5.95, 4.96, 24.11], [0.39, 0.63, 22.32], [5.94, 4.97, 20.61], [1.62, 4.34, 33.24], [1.0, 2.48, 31.42], [1.62, 4.34, 29.59], [1.0, 2.48, 27.77], [1.62, 4.34, 25.95], [1.0, 2.48, 24.12], [1.65, 4.39, 22.32], [1.0, 2.49, 20.58], [5.33, 3.1, 33.24], [4.71, 1.24, 31.42], [5.33, 3.1, 29.59], [4.71, 1.24, 27.77], [5.33, 3.1, 25.95], [4.71, 1.24, 24.13], [5.34, 3.08, 22.32], [4.71, 1.25, 20.49]], "largest_force_eV_per_A": 0.074}, "notes_on_the_results": {"warnings": ["The joined cell has rearranged, moving an atom of Mg in LaMg₂ by 2.9 Å, and another search could end elsewhere.", "In the joined cell, through much of the slab of LaMg₂, some distances between neighbours have changed by about 0.3 Å beyond any strain, so it may no longer have the structure that is named."]}, "run_times": ["structure search with the learned potential PET-MAD and D3 (58 atoms): 161 s on 16 vCPUs (AMD EPYC).", "r²SCAN+rVV10 relaxation of a slab in our DFT code, 9 runs (18 to 58 atoms): 27 to 3,982 s each on 16 vCPUs (AMD EPYC).", "r²SCAN+rVV10 single point of a slab in our DFT code, 7 runs (18 to 58 atoms): 16 to 1,068 s each on 16 vCPUs (AMD EPYC)."]}